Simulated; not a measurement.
{"formula": "Sr2Pd4Zn3In", "space_group": "P-4m2", "property": "electric field gradients and quadrupole couplings", "method": {"name": "r²SCAN", "program": "our DFT code", "known_error": "In our tests on 74 crystals, 83 quadrupole couplings of various elements lay typically 10% from the measured ones, and within 25% four times in five, though small ones can be far off."}, "notes": ["The gradients are for atoms at rest. Vzz is the tensor's principal value of largest size. A coupling is the size of eQVzz/h, for the isotope's tabulated quadrupole moment Q (Stone, IAEA, INDC(NDS)-0833, 2021). A site's number counts its element's sites in the structure's order.", "Spin–orbit coupling is left out, which can move the gradients at and beside In. In our tests it moved some heavy elements' by next to nothing, and Bi's in Bi₂Se₃ by over half."], "caution": "Some of these results are doubtful; see the notes after them.", "structure": {"cell": {"a": 4.353, "c": 10.79}, "sites": [["Sr", "2g", 0, 0.5, 0.2364], ["Pd", "1a", 0, 0, 0], ["Pd", "1b", 0.5, 0.5, 0], ["Pd", "2g", 0, 0.5, 0.6428], ["Zn", "1c", 0.5, 0.5, 0.5], ["Zn", "2g", 0, 0.5, 0.8778], ["In", "1d", 0, 0, 0.5]], "relaxed_in": "r²SCAN", "starting_structure": "a calculated one from the Alexandria database"}, "values": {"sites": {"Sr": {"Vzz_1e21_V_per_m2": -1.29, "asymmetry": 0.93, "isotope": "87Sr", "quadrupole_coupling_size_MHz": 9.53, "highest_NQR_line_MHz": 1.47}, "Pd1": {"Vzz_1e21_V_per_m2": 7.0, "asymmetry": 0.0, "isotope": "105Pd", "quadrupole_coupling_size_MHz": 112, "highest_NQR_line_MHz": 33.5}, "Pd2": {"Vzz_1e21_V_per_m2": 7.12, "asymmetry": 0.0, "isotope": "105Pd", "quadrupole_coupling_size_MHz": 114, "highest_NQR_line_MHz": 34.1}, "Pd3": {"Vzz_1e21_V_per_m2": -4.69, "asymmetry": 0.49, "isotope": "105Pd", "quadrupole_coupling_size_MHz": 74.9, "highest_NQR_line_MHz": 21.5}, "Zn1": {"Vzz_1e21_V_per_m2": 1.31, "asymmetry": 0.0, "isotope": "67Zn", "quadrupole_coupling_size_MHz": 3.85, "highest_NQR_line_MHz": 1.16}, "Zn2": {"Vzz_1e21_V_per_m2": -4.48, "asymmetry": 0.0, "isotope": "67Zn", "quadrupole_coupling_size_MHz": 13.2, "highest_NQR_line_MHz": 3.97}, "In": {"Vzz_1e21_V_per_m2": -2.59, "asymmetry": 0.0, "Vzz_axis": "along c", "isotope": "115In", "quadrupole_coupling_size_MHz": 48.4, "highest_NQR_line_MHz": 8.07}}}, "ground_state": {"method": "r²SCAN", "program": "our DFT code", "energy_above_hull_meV_per_atom": 44, "magnetic_order": "none"}, "notes_on_the_results": {"notes": ["By Löwdin's projections, In's p orbital along the axis of Vzz holds 0.80 electrons, and the two across it 0.80 each on average. These counts move charge from anions to cations, so they compare only between sites with like neighbours, and to about 0.03 electron. In our tests an imbalance of under 0.2 electron followed the gradient poorly.", "The gradient at Pd1, Pd2 and Pd3 is what is left of large parts that cancel. In our repeats of gradients over 0.3 × 10²¹ V/m² that passed our other checks, our DFT code's and VASP's sizes differed by over a quarter at 3 of 36 sites of Pd and 12 of 55 of Pt.", "At Sr, Pd1, Pd2, Pd3, Zn1 and Zn2, a coarser mesh of k-points may change the gradient by up to a quarter, or by 0.04 × 10²¹ V/m² where it is small.", "Where the asymmetry is near 1, Vzz's sign and axis say little."]}, "run_times": {"this_property": ["Our DFT code, r²SCAN single point with electric field gradients, 2 runs (10 atoms): 28 s (968 k-points) and 62 s (1,960 k-points) on 16 vCPUs (Intel Xeon).", "Our DFT code, r²SCAN single point (10 atoms, 432 k-points): 81 s on 4 vCPUs (Intel Xeon).", "Together these used 29 vCPU-minutes."]}}